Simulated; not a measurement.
{"material": "amorphous Be₀.₅Ta₀.₅O₁.₅N₀.₁₇ on GaN", "family": "amorphous insulators on GaN and silicon carbide", "design": {"channel": "GaN", "host": "Be", "guest": "Ta", "share": 0.5, "nitrogen": 0.1}, "what": "one cell of amorphous Be₀.₅Ta₀.₅O₁.₅N₀.₁₇", "formula": "Be21Ta21N7O63", "method": "Quenched from the melt with the learned potential PET-MAD, which also gave the vibrations, and relaxed with its cell in r²SCAN (our DFT code). The gap with vibrations is from one snapshot, so its difference from the gap at rest is noisy. A gap is at Γ. It passes over one filled level for every 20 anions, and up to as many empty ones that are spread over fewer than ten atoms. The optical permittivity is from r²SCAN in VASP.", "check_against_measurements": {"summary": "Barriers for holes were compared with 18 photoemission values from three groups, mostly of simple oxides on GaN. A change of insulator within one group's values was 0.63 eV off, against 1.03 eV for predicting no change, but among the metal oxides alone it was hardly better than predicting no change. Barriers for electrons failed the same check (1.6 eV off, no better than no change), and oxynitrides, the interface's own dipole and the other properties are unchecked.", "properties": {"barrier for holes": {"bar": "missed, with an error in a change of 0.63 eV, where 0.5 was allowed and predicting no change gives 1.03", "least_change_taken_as_resolved": "0.65 eV"}}, "failed": {"barrier for electrons": "an error in a change of 1.63 eV, against a bar of 0.50 and 1.60 for predicting no change"}}, "known_limit": "Against 12 measured cases on GaN and SiC, ten of this method's conduction edges were within about 0.8 eV, as often high as low. MgO's was about 3 eV too low, and that of an oxide of Al and Ti 1.5 eV too high. So a change in the barrier for electrons between insulators was no better than predicting none.", "caveats": ["By our own rule, a cell is partly crystallised if its cations' strongest Bragg peak is over half a perfect crystal's. Glassy ones have 0.15 to 0.4 of it, and some lie between.", "The hybrid's gaps of these glasses can miss those of real films by about 2 eV either way. Silica's is 9.9 eV against a measured 8.9 (Afanas'ev and Stesmans, 2000), and MgO's barriers on GaN are 2.3 eV for holes and 0.1 for electrons, against a measured 1.2 and 2.8 (Supardan and colleagues, 2019)."], "quench_ps": 14.7, "partly_crystallised": false, "density_g_cm3": 6.281, "optical_permittivity_zz": 4.006, "gap_ev": {"r2scan": 3.879, "hse06": 4.889, "dielectric_dependent_pbe0": 5.65, "dielectric_dependent_pbe0_with_vibrations": 5.418}, "cations": {"Be": {"anions_around": 3.571, "median_bond_angstrom": 1.619}, "Ta": {"anions_around": 5.762, "median_bond_angstrom": 1.972}}, "largest_force_left_ev_angstrom": 0.063, "structure_from_learned_potential": {"lattice_angstrom": [[11.007, 0.0, 0.0], [0.0, 11.007, 0.0], [0.0, 0.0, 11.007]], "sites_fractional": [["Ta", 0.9741, 0.1687, 0.0131], ["Be", 0.7755, 0.5035, 0.5586], ["O", 0.6328, 0.1392, 0.7956], ["Ta", 0.9006, 0.6861, 0.4385], ["N", 0.9832, 0.205, 0.8368], ["O", 0.3651, 0.415, 0.3363], ["Ta", 0.2209, 0.4748, 0.0399], ["Ta", 0.3807, 0.1752, 0.6669], ["Ta", 0.6915, 0.2887, 0.7042], ["O", 0.3981, 0.4235, 0.0118], ["Be", 0.8013, 0.6717, 0.0737], ["O", 0.7754, 0.4803, 0.2129], ["O", 0.9526, 0.3223, 0.0846], ["O", 0.1517, 0.9788, 0.3335], ["O", 0.3444, 0.8776, 0.2521], ["O", 0.3287, 0.6925, 0.395], ["O", 0.1683, 0.3723, 0.8983], ["O", 0.0766, 0.9779, 0.7115], ["O", 0.3633, 0.2825, 0.5187], ["Ta", 0.6238, 0.4762, 0.302], ["O", 0.3134, 0.5979, 0.9122], ["O", 0.5552, 0.9571, 0.3656], ["O", 0.0861, 0.5028, 0.1539], ["Ta", 0.7158, 0.5355, 0.8508], ["O", 0.3622, 0.9339, 0.4732], ["Ta", 0.184, 0.6843, 0.8291], ["N", 0.0635, 0.7486, 0.3442], ["O", 0.5095, 0.777, 0.0943], ["O", 0.7884, 0.6716, 0.7587], ["Ta", 0.071, 0.3324, 0.7568], ["O", 0.4057, 0.2281, 0.8269], ["Be", 0.0423, 0.8749, 0.6198], ["Ta", 0.7092, 0.0029, 0.7082], ["Be", 0.2894, 0.5275, 0.6258], ["O", 0.7329, 0.5781, 0.4404], ["O", 0.5092, 0.2035, 0.0369], ["Be", 0.4358, 0.5355, 0.9394], ["Ta", 0.2404, 0.0257, 0.1693], ["O", 0.0541, 0.0203, 0.9403], ["Be", 0.931, 0.6072, 0.7102], ["Be", 0.4273, 0.3965, 0.4597], ["Ta", 0.4637, 0.0922, 0.9264], ["O", 0.9812, 0.8084, 0.9979], ["O", 0.7328, 0.36, 0.8532], ["O", 0.7354, 0.7827, 0.0003], ["O", 0.6702, 0.4929, 0.6695], ["Be", 0.0171, 0.0132, 0.3592], ["O", 0.9982, 0.0938, 0.4717], ["N", 0.8391, 0.575, 0.9703], ["Ta", 0.7394, 0.9581, 0.3316], ["Be", 0.2274, 0.3165, 0.5492], ["O", 0.7032, 0.9491, 0.5367], ["O", 0.5307, 0.3195, 0.6652], ["O", 0.6838, 0.952, 0.1681], ["Be", 0.4143, 0.9882, 0.3383], ["Be", 0.4853, 0.3356, 0.0768], ["O", 0.5658, 0.57, 0.9084], ["Be", 0.1023, 0.8934, 0.9758], ["Ta", 0.523, 0.912, 0.5399], ["N", 0.9132, 0.9503, 0.2738], ["Be", 0.208, 0.9616, 0.7693], ["O", 0.3338, 0.0257, 0.7582], ["O", 0.1997, 0.1953, 0.6423], ["O", 0.0968, 0.5832, 0.9487], ["N", 0.5428, 0.6301, 0.3064], ["O", 0.9982, 0.2788, 0.5953], ["O", 0.5721, 0.8984, 0.7144], ["O", 0.5981, 0.9831, 0.9703], ["Ta", 0.8608, 0.7878, 0.8751], ["O", 0.8737, 0.7014, 0.1883], ["Ta", 0.2135, 0.825, 0.4096], ["Be", 0.9686, 0.5305, 0.9209], ["N", 0.8447, 0.9429, 0.7998], ["O", 0.9372, 0.8114, 0.547], ["O", 0.5038, 0.0856, 0.5906], ["O", 0.2019, 0.8491, 0.8691], ["O", 0.9663, 0.5382, 0.3625], ["Be", 0.618, 0.8588, 0.0546], ["O", 0.2331, 0.3297, 0.1469], ["Be", 0.6433, 0.6925, 0.4145], ["Be", 0.5487, 0.4523, 0.5955], ["O", 0.5725, 0.4031, 0.4512], ["Be", 0.9956, 0.0406, 0.8089], ["N", 0.3502, 0.118, 0.2768], ["Be", 0.4388, 0.6408, 0.4698], ["O", 0.3054, 0.6082, 0.143], ["O", 0.1574, 0.2693, 0.4251], ["O", 0.7841, 0.1496, 0.6315], ["O", 0.7515, 0.7858, 0.3799], ["Ta", 0.9417, 0.4398, 0.2268], ["O", 0.5384, 0.7376, 0.5128], ["O", 0.9012, 0.5772, 0.5791], ["Ta", 0.4126, 0.7135, 0.2137], ["O", 0.762, 0.123, 0.3824], ["O", 0.1998, 0.4226, 0.6381], ["O", 0.9651, 0.474, 0.7847], ["O", 0.1487, 0.8761, 0.1138], ["Ta", 0.9975, 0.8176, 0.1976], ["O", 0.1071, 0.1263, 0.1392], ["O", 0.0099, 0.7121, 0.774], ["Be", 0.0945, 0.1817, 0.5357], ["O", 0.5561, 0.3814, 0.1852], ["O", 0.4187, 0.5207, 0.5561], ["Be", 0.7045, 0.0372, 0.0556], ["O", 0.1652, 0.8326, 0.5649], ["O", 0.3345, 0.0303, 0.0208], ["O", 0.9227, 0.3032, 0.3337], ["Ta", 0.8717, 0.2227, 0.4748], ["O", 0.7812, 0.3535, 0.5538], ["O", 0.2524, 0.6475, 0.6835], ["Ta", 0.2775, 0.2779, 0.3014], ["O", 0.8216, 0.1056, 0.0364]]}, "structure_after_r2scan": {"lattice_angstrom": [[11.084, 0.035, 0.179], [0.035, 11.256, 0.044], [0.179, 0.044, 10.799]], "sites_fractional": [["Ta", 0.9845, 0.1686, 0.0185], ["Be", 0.7703, 0.5033, 0.5618], ["O", 0.6288, 0.1446, 0.8111], ["Ta", 0.8974, 0.6833, 0.4338], ["N", 0.9941, 0.2109, 0.8396], ["O", 0.3773, 0.3973, 0.3273], ["Ta", 0.226, 0.4755, 0.0322], ["Ta", 0.3676, 0.1548, 0.6598], ["Ta", 0.6829, 0.2951, 0.7105], ["O", 0.4023, 0.429, 0.9931], ["Be", 0.8076, 0.6664, 0.0867], ["O", 0.7807, 0.4932, 0.2135], ["O", 0.9546, 0.3172, 0.0906], ["O", 0.1502, 0.9724, 0.3342], ["O", 0.339, 0.872, 0.2544], ["O", 0.3265, 0.694, 0.4006], ["O", 0.1717, 0.3804, 0.8903], ["O", 0.0498, 0.9811, 0.7021], ["O", 0.364, 0.2752, 0.5185], ["Ta", 0.6257, 0.4825, 0.303], ["O", 0.3146, 0.6054, 0.9021], ["O", 0.555, 0.9535, 0.3694], ["O", 0.0925, 0.4897, 0.1519], ["Ta", 0.7173, 0.5366, 0.8606], ["O", 0.3607, 0.9284, 0.4727], ["Ta", 0.1815, 0.684, 0.82], ["N", 0.0693, 0.7486, 0.3474], ["O", 0.5154, 0.7795, 0.106], ["O", 0.7876, 0.6668, 0.7626], ["Ta", 0.0736, 0.3391, 0.7507], ["O", 0.3939, 0.1833, 0.8277], ["Be", 0.0202, 0.875, 0.6183], ["Ta", 0.6963, 0.0049, 0.715], ["Be", 0.2874, 0.5257, 0.6149], ["O", 0.7284, 0.5773, 0.4424], ["O", 0.5169, 0.2227, 0.0522], ["Be", 0.437, 0.5481, 0.9332], ["Ta", 0.2467, 0.0204, 0.1649], ["O", 0.0678, 0.0267, 0.9372], ["Be", 0.9275, 0.6074, 0.7093], ["Be", 0.4319, 0.3848, 0.4562], ["Ta", 0.4914, 0.1051, 0.9469], ["O", 0.9813, 0.8183, 0.9959], ["O", 0.7286, 0.3641, 0.8599], ["O", 0.7386, 0.7744, 0.0141], ["O", 0.6635, 0.4933, 0.6747], ["Be", 0.0191, 0.0173, 0.3598], ["O", 0.9985, 0.1045, 0.467], ["N", 0.8434, 0.5744, 0.9768], ["Ta", 0.7422, 0.9543, 0.3449], ["Be", 0.23, 0.3151, 0.5452], ["O", 0.6975, 0.9447, 0.544], ["O", 0.524, 0.3241, 0.677], ["O", 0.697, 0.9427, 0.1776], ["Be", 0.4154, 0.981, 0.3386], ["Be", 0.4897, 0.357, 0.0708], ["O", 0.5693, 0.5823, 0.9177], ["Be", 0.1041, 0.8966, 0.9639], ["Ta", 0.5141, 0.9102, 0.5477], ["N", 0.917, 0.9453, 0.2843], ["Be", 0.1862, 0.9321, 0.7073], ["O", 0.3009, 0.0081, 0.6914], ["O", 0.1871, 0.2063, 0.6423], ["O", 0.0989, 0.5865, 0.949], ["N", 0.5374, 0.63, 0.3196], ["O", 0.9893, 0.2841, 0.5944], ["O", 0.5542, 0.91, 0.726], ["O", 0.6132, 0.9855, 0.9859], ["Ta", 0.8583, 0.7835, 0.8784], ["O", 0.8847, 0.7055, 0.1965], ["Ta", 0.2115, 0.8254, 0.4145], ["Be", 0.9728, 0.5344, 0.9207], ["N", 0.8166, 0.9275, 0.8035], ["O", 0.9291, 0.8067, 0.5435], ["O", 0.5072, 0.0878, 0.5858], ["O", 0.1925, 0.8472, 0.8444], ["O", 0.9696, 0.5395, 0.3598], ["Be", 0.6273, 0.8571, 0.0691], ["O", 0.2479, 0.3287, 0.1361], ["Be", 0.6405, 0.6924, 0.4234], ["Be", 0.5435, 0.4505, 0.6008], ["O", 0.5749, 0.3971, 0.4489], ["Be", 0.028, 0.0668, 0.8074], ["N", 0.3496, 0.1089, 0.2771], ["Be", 0.442, 0.6396, 0.4676], ["O", 0.3137, 0.6048, 0.1401], ["O", 0.1592, 0.2736, 0.4198], ["O", 0.7725, 0.1521, 0.6366], ["O", 0.7482, 0.7817, 0.386], ["Ta", 0.942, 0.4388, 0.2281], ["O", 0.5334, 0.7397, 0.523], ["O", 0.8955, 0.5765, 0.5771], ["Ta", 0.4113, 0.7097, 0.2184], ["O", 0.7643, 0.117, 0.3874], ["O", 0.1972, 0.4248, 0.6258], ["O", 0.9683, 0.4779, 0.7835], ["O", 0.1543, 0.878, 0.1048], ["Ta", 0.0052, 0.8217, 0.1981], ["O", 0.1181, 0.1275, 0.1432], ["O", 0.0058, 0.7094, 0.7708], ["Be", 0.0878, 0.1947, 0.5313], ["O", 0.5652, 0.4148, 0.1664], ["O", 0.4192, 0.5167, 0.552], ["Be", 0.7249, 0.0261, 0.0647], ["O", 0.1593, 0.8445, 0.5788], ["O", 0.3557, 0.0262, 0.0239], ["O", 0.9091, 0.3093, 0.3386], ["Ta", 0.864, 0.2211, 0.4815], ["O", 0.7767, 0.3556, 0.5592], ["O", 0.2447, 0.6439, 0.6686], ["Ta", 0.2822, 0.2701, 0.2932], ["O", 0.836, 0.1001, 0.0443]]}, "run_times": ["r²SCAN and HSE06 on the channel's crystal in our DFT code (4 atoms): 11 s on 16 vCPUs (Intel Xeon).", "melt, quench and vibrations of the glass with PET-MAD, 6 runs (112 atoms): 2,240 to 4,378 s each on 4 vCPUs (AMD EPYC).", "r²SCAN relaxation of the glass in our DFT code, 6 runs (112 atoms): 217 to 335 s each on 16 vCPUs (Intel Xeon).", "levels of the glass in our DFT code, once with HSE06 and twice with dielectric-dependent PBE0, 6 runs (112 atoms): 156 to 356 s each on 16 vCPUs (AMD EPYC, Intel Xeon).", "melt and quench of the insulator on the channel with PET-MAD, 10 runs (294 atoms): 914 to 3,107 s each on 16 vCPUs (AMD EPYC, Intel Xeon).", "r²SCAN relaxation of the stack in our DFT code, 10 runs (384 atoms): 375 to 1,155 s each on 16 vCPUs (AMD EPYC, Intel Xeon)."]}